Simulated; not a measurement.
{"formula": "Hg2Pt3SnS6", "space_group": "P-3m1", "property": "relaxed structure and formation energy", "method": {"name": "r²SCAN", "program": "our DFT code", "known_error": "On compounds other than oxides and halides in our tests, it missed measured formation enthalpies by 0.06 eV per atom and volumes by 1.6% on average. Its competing phases and elements may have used any of our builds. Put on one zero, their energies agreed within 0.13 meV per atom in nine of ten, but about one magnetic run in fifty ended in another state."}, "notes": ["A learned potential took the relaxation's first steps, and DFT finished it. No distortion of lower symmetry was looked for, except any that an order of spins or orbitals brings, so the crystal may be unstable against one.", "The values with spin–orbit coupling rest on a further run, with no atom moved. All the others leave it out. In our tests on six compounds, our DFT code and VASP differed by 0.01 eV per atom on average in the coupling's effect on the formation energy.", "The hull is built from a list of measured and predicted phases of these elements, in the same method. Most of those were relaxed by a learned potential and then loosely by DFT, which in a few left the potential's cell as it was.", "In our tests the cohesive energies of 22 transition metals missed by 0.4 eV per atom on average, and a compound carries its elements' errors in proportion.", "The states at the Fermi level are averaged over about 0.1 eV.", "Our list of phases has no other structure of this formula, so none was compared."], "structure": {"cell": {"a": 7.281, "c": 5.383}, "sites": [["Hg", "2d", "1/3", "2/3", 0.3616], ["Pt", "3e", 0.5, 0, 0], ["Sn", "1a", 0, 0, 0], ["S", "6i", 0.1817, 0.8183, 0.7716]], "relaxed_in": "r²SCAN", "before_relaxation": {"source": "a calculated one, made by putting other elements into a structure from the Materials Project or the Crystallography Open Database and relaxing it with the learned potential PET-OMat", "space_group": "P-3m1", "cell": {"a": 7.396, "c": 5.394}, "sites": [["Hg", "2d", "1/3", "2/3", 0.3652], ["Pt", "3e", 0.5, 0, 0], ["Sn", "1a", 0, 0, 0], ["S", "6i", 0.1835, 0.8165, 0.7757]]}}, "values": {"formation_energy_eV_per_atom": -0.483, "energy_above_hull_meV_per_atom": 0, "cohesive_energy_eV_per_atom": 3.73, "band_gap_eV": 0.0, "states_at_fermi_level_per_eV_per_atom": 0.12, "unenhanced_sommerfeld_coefficient_mJ_per_K2_per_mol_of_atoms": 0.29, "density_g_per_cm3": 8.72, "volume_Å3_per_atom": 20.6, "magnetic_order": "none", "formation_energy_with_spin_orbit_eV_per_atom": -0.473, "band_gap_with_spin_orbit_eV": 0.0, "states_at_fermi_level_with_spin_orbit_per_eV_per_atom": 0.12, "dimensions_of_bonding": 3, "is_polar": false, "nearest_neighbours_Å": {"Pt–S": 2.36, "Sn–S": 2.6, "Hg–Pt": 2.87}, "neighbours": {"Hg": "3 Pt at 2.87 Å and 3 S at 2.92 Å", "Pt": "4 S at 2.36 Å and 2 Hg at 2.87 Å [PtS₄ square]", "Sn": "6 S at 2.60 Å [SnS₆ octahedron, angles 81 to 99°]", "S": "2 Pt at 2.36 Å (101° apart), 1 Sn at 2.60 Å and 1 Hg at 2.92 Å"}, "shortest_distances_of_other_pairs_Å": {"Pt–Pt": 3.64, "Pt–Sn": 3.64}, "lowest_mixture_of_other_formulas": [{"formula": "HgPt2S3", "space_group": "P-3m1", "share_of_atoms": 0.55, "formation_energy_eV_per_atom": -0.445, "structure_is_by_analogy": true}, {"formula": "HgS", "space_group": "P3_221", "share_of_atoms": 0.15, "formation_energy_eV_per_atom": -0.24, "structure_is_from": "the Materials Project"}, {"formula": "PtSnS", "space_group": "Pca2_1", "share_of_atoms": 0.15, "formation_energy_eV_per_atom": -0.66, "structure_is_by_analogy": true}, {"formula": "PtSn2S6", "space_group": "P-31m", "share_of_atoms": 0.15, "formation_energy_eV_per_atom": -0.511, "structure_is_from": "our own calculations"}], "energy_above_that_mixture_meV_per_atom": -27}, "notes_on_the_results": {"notes": ["Through its 3 S, Hg shares edges with 3 Pt, and corners with 3 Sn. Through its 4 S, Pt shares edges with 2 Hg and 2 Sn, and corners with 4 Pt (Pt–S–Pt 101°). Through its 6 S, Sn shares edges with 6 Pt, and corners with 6 Hg.", "The formation energy is relative to solid Hg, fcc Pt, grey Sn and orthorhombic S₈.", "No lower state came from starting with parallel spins."]}, "run_times": {"relaxation_and_ground_state": ["The learned potential PET-MAD, first guess at the structure, which DFT may not use (12 atoms): 17 s on 4 vCPUs (AMD EPYC).", "Our DFT code, r²SCAN single point, 4 runs (12 atoms): from 9 s (175 k-points, spin-polarised, light settings) to 12 s (175 k-points, light settings) on 4 vCPUs, summing to 42 s.", "Our DFT code, r²SCAN relaxation, 2 runs (12 atoms): 25 s (432 k-points, 4 steps) and 39 s (175 k-points, 7 steps) on 4 vCPUs (Intel Xeon).", "Our DFT code, r²SCAN single point with band energies (12 atoms, 243 k-points, bands at 114 k-points): 21 s on 4 vCPUs (AMD EPYC 9R45).", "Our DFT code, r²SCAN single point with density of states (12 atoms, 96 k-points, 768-point k-mesh for the density of states): 21 s on 4 vCPUs (Intel Xeon 6975P-C).", "Our DFT code, r²SCAN+SOC single point with density of states (12 atoms, 96 k-points, 768-point k-mesh for the density of states): 48 s on 4 vCPUs (Intel Xeon 6975P-C).", "Together these used 14 vCPU-minutes."]}}